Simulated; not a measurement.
{"formula": "MnTiVS4", "space_group": "Cm", "property": "magnetic ground state among collinear orders", "method": {"name": "r²SCAN", "program": "dft", "known_error": "On metals of V to Ni other than oxides and halides in our tests, it told rightly whether a magnet has a net moment or is an antiferromagnet in 82 of 96, made strong magnets' net moments 14% too large on average, and gave moments to 13 of 22 that have no magnetic order. Its competing phases and elements may have used any of our builds. Put on one zero, their energies agreed within 0.13 meV per atom in nine of ten, but about one magnetic run in fifty ended in another state."}, "notes": ["The moments are spins alone, and a site's is that within a sphere whose radius is about 0.4 of its atom's shortest bond.", "A label such as S4 counts that element's sites, in the structure's order.", "Plain r²SCAN's moments in the antiferromagnetic metals that we tested were about right where the measured ones are large, but 1 to 2 μB too high where those are about 2 μB or less. Plain r²SCAN also gives moments, small or large, to many metals that have no magnetic order."], "caution": "Some of these results are doubtful; see the notes after them.", "structure": {"cell": {"a": 12.837, "b": 3.483, "c": 6.253, "beta": 117.85}, "sites": [["Mn", "2a", 0, 0, 0], ["Ti", "2a", 0.475, 0, 0.4321], ["V", "2a", 0.7369, 0, 0.7156], ["S", "2a", 0.101, 0, 0.7313], ["S", "2a", 0.3663, 0, 0.6841], ["S", "2a", 0.614, 0, 0.2809], ["S", "2a", 0.8521, 0, 0.1663]], "relaxed_in": "r²SCAN", "starting_structure": "a calculated one from the Open Quantum Materials Database"}, "values": {"magnetic_order": "antiferromagnetic", "kind_of_order_is_decided_in_this_method": true, "net_moment_μB_per_formula_unit": 0.0, "site_moments_μB": {"Mn": [4.07, -4.07], "Ti": [0.07, -0.07], "V": [2.02, -2.02], "S4": [0.04, -0.04]}, "list_of_orders": [{"order": "the ground state's order (spins opposed in all of the Mn–V pairs at 3.08 Å, all of the Mn–Mn pairs at 3.53 Å, half of the Mn–V pairs at 4.44 Å, none at 4.68 Å and none of the Mn–Mn pairs at 6.27 Å)", "energy_meV_per_magnetic_atom": -81}, {"order": "spins opposed in all of the Mn–V pairs at 3.08 Å, all of the Mn–Mn pairs at 3.53 Å, half of the Mn–V pairs at 4.44 Å, none at 4.68 Å and all of the Mn–Mn pairs at 6.27 Å", "energy_meV_per_magnetic_atom": -78}, {"order": "spins opposed in none of the Mn–V pairs at 3.08 Å, all of the Mn–Mn pairs at 3.53 Å, half of the Mn–V pairs at 4.44 Å, all at 4.68 Å and none of the Mn–Mn pairs at 6.27 Å", "energy_meV_per_magnetic_atom": -53}, {"order": "Mn opposed to Ti and V (spins opposed in none of the Ti–V pairs at 3.03 Å, all of the Mn–V pairs at 3.08 Å, all of the Mn–Ti pairs at 3.42 Å, none of the Mn–Mn pairs at 3.53 Å, all of the Mn–V pairs at 4.44 Å, none of the Ti–V pairs at 4.65 Å, all of the Mn–V pairs at 4.68 Å and none of the Mn–Mn pairs at 6.27 Å) (0.2 μB on Ti)", "energy_meV_per_magnetic_atom": -52}, {"order": "spins opposed in all of the Ti–V pairs at 3.03 Å, none of the Mn–V pairs at 3.08 Å, none of the Mn–Ti pairs at 3.42 Å, none of the Mn–Mn pairs at 3.53 Å, all of the Mn–V pairs at 4.44 Å, all of the Ti–V pairs at 4.65 Å, none of the Mn–V pairs at 4.68 Å and none of the Mn–Mn pairs at 6.27 Å (0.3 μB on Ti)", "energy_meV_per_magnetic_atom": -13.1}, {"order": "parallel spins (0.6 μB on Ti)", "energy_meV_per_magnetic_atom": 0}]}, "ground_state": {"method": "r²SCAN", "program": "dft", "energy_above_hull_meV_per_atom": 50}, "notes_on_the_results": {"notes": ["By their coarse meshes of k-points, the list's energies can be several meV off.", "The crystal's relaxation moved far from the starting structure.", "Spins are opposed in all of the Mn–V pairs at 2.99 Å and in all of the Mn–Mn pairs at 3.48 Å.", "This is the lowest state found from 24 collinear starts. The list's distances and energies, per Mn or V atom, are from rougher runs with fewer k-points, on the structure relaxed from parallel spins. With the two compared states relaxed and with the full k-points, this state lies 96 meV per Mn or V atom below parallel spins. The list leaves out further states, from −46 up.", "The ground state's bands, in r²SCAN, touch or overlap only slightly, and that functional can close a real gap."]}}